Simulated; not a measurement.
{"formula": "YZnCl5", "space_group": "C2/c", "property": "spin–orbit splittings at the band edges", "method": {"name": "r²SCAN with spin–orbit coupling", "program": "dft", "known_error": "In our tests on 11 semiconductors with no atom heavier than tellurium, r²SCAN's split-off energies were typically 5% under the measured ones (in Carrier and Wei, arXiv:cond-mat/0403409), while its gaps are usually too narrow, and its spin splittings have had only one test against measurement (Sakano et al., arXiv:1205.3005)."}, "notes": ["The bands, and so the gap, were made self-consistent with spin–orbit coupling, with no atom moved.", "The crystal has an inversion, which with time reversal keeps every level twofold, so no band's spins are split.", "The remaining notes are on the crystal's structure and ground state.", "The gap of a halide in r²SCAN+rVV10 is typically 25 to 35% too narrow, by our tests."], "caution": "Some of these results are doubtful; see the notes after them.", "values": {"r²SCAN_gap_without_the_coupling_eV": 4.75, "r²SCAN_gap_with_the_coupling_eV": 4.72, "valence_top_at": "Γ", "conduction_bottom_at": "Γ", "valence_spin_splitting_meV": 0, "valence_spin_splitting_coefficient_α_eV_Å": 0, "conduction_spin_splitting_meV": 0, "conduction_spin_splitting_coefficient_α_eV_Å": 0}, "structure": {"cell": {"a": 6.903, "b": 12.123, "c": 9.58, "beta": 112.53}, "sites": [["Y", "4a", 0, 0, 0], ["Zn", "4e", 0, 0.2741, 0.25], ["Cl", "4e", 0, 0.9095, 0.25], ["Cl", "8f", 0.2057, 0.1695, 0.1644], ["Cl", "8f", 0.146, 0.3931, 0.4491]], "relaxed_in": "r²SCAN+rVV10", "starting_structure": "a calculated one from the Alexandria database"}, "ground_state": {"method": "r²SCAN+rVV10", "program": "dft", "energy_above_hull_meV_per_atom": 38, "magnetic_order": "none"}, "notes_on_the_results": {"notes": ["Without the coupling, the valence edge at Γ has three levels within 83 meV. With it, the second pair of levels there lies 42 meV lower than the first, and the third 142 meV lower. The closest fit to one threefold level has a split-off energy of 101 meV. That doesn't count as a value, since without the coupling another level lies only 95 meV beyond them, and may be among those pairs.", "Without the coupling, the conduction edge isn't a threefold level that lies clear of the other bands, so it gets no split-off energy.", "The remaining notes are on the crystal's structure and ground state.", "The crystal's relaxation moved far from the starting structure."]}, "run_times": {"this_property": ["r²SCAN single point (14 atoms, 24 k-points): 10 s on 4 vCPUs (Intel Xeon).", "r²SCAN single point (14 atoms, 120 k-points): 6 s on 16 vCPUs (Intel Xeon).", "r²SCAN single point with band energies (14 atoms, 24 k-points, bands at 76 k-points): 15 s on 16 vCPUs (Intel Xeon).", "r²SCAN single point with band energies (14 atoms, 24 k-points, bands at 5 k-points): 10 s on 4 vCPUs (Intel Xeon).", "r²SCAN+SOC single point with band energies (14 atoms, 24 k-points, with a search for the band edges over many further k-points): 27 s on 16 vCPUs (Intel Xeon).", "Together these used 14 vCPU-minutes."]}}